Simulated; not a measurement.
{"formula": "Ag3GaAl2", "space_group": "Pmmn", "property": "orbital make-up of the electronic states", "method": {"name": "r²SCAN, with Löwdin's projections of the states", "program": "our DFT code", "known_error": "In our tests on 61 crystals, our DFT code and VASP agreed within 0.05 eV on a centre and 1 point on a share nine times in ten, but another choice of orbitals often changes a share by 10 to 60% of itself, and typically moves a centre by 0.1 eV, or by 0.3 for an early metal's d and 0.7 for a metal's p."}, "notes": ["Our DFT code projects the states on free atoms' orbitals, made orthogonal by Löwdin's method, and our own script averages over energy, so counts and shares are approximate.", "A shell's centre is the mean energy of the middle 80% of its filled states, over all its element's atoms, and its marks are the means around their 10% and 90% points. Its count includes its share of the bonds, so a formally empty shell has one too.", "Energies are from the Fermi level, and states are counted down to −12 eV, or −17 for Ga 4s, Ga 4p and Al 3p. A shell may have gaps between its marks, so its centre is a mean and needn't be a level. Weight in a distant band can pull a mark far out, and the centre too.", "Densities of states are of both spins, and are converged to about 5%, except beside narrow peaks and in dips. Those at the Fermi level are averaged over about 0.1 eV, so beside a steep edge they take in its tail.", "The rest of the states lies in shells that aren't named, such as most elements' outer s, or in no orbital, as between the atoms. Most metals' empty p shells aren't projected on, so their neighbours' counts and shares take in part of that weight."], "values": {"filled_shells": {"Ag 4d": {"electrons_per_atom": 9.8, "centre_eV": -5.69, "lower_mark_eV": -6.9, "upper_mark_eV": -4.3}, "Ga 4s": {"electrons_per_atom": 1.3, "centre_eV": -6.27, "lower_mark_eV": -9.9, "upper_mark_eV": -1.2}, "Ga 4p": {"electrons_per_atom": 2.4, "centre_eV": -4.09, "lower_mark_eV": -8.0, "upper_mark_eV": -0.8}, "Al 3p": {"electrons_per_atom": 2.3, "centre_eV": -4.24, "lower_mark_eV": -8.5, "upper_mark_eV": -0.8}}, "states_at_the_fermi_level_per_eV_per_atom": 0.25, "mean_states_per_eV_per_atom_in_ranges_from_the_fermi_level": {"−1.5 to 0 eV": 0.28, "−0.3 to 0 eV": 0.24, "0 to 0.3 eV": 0.22, "0 to 1.5 eV": 0.27}, "shares_at_the_fermi_level_percent": {"Al 3p": 35, "Ga 4p": 18, "Ag 4d": 10, "Ga 4s": 8, "the rest": 29}, "states_at_the_fermi_level_per_eV_per_atom_of_its_element": {"Ag 4d": 0.05, "Ga 4s": 0.11, "Ga 4p": 0.27, "Al 3p": 0.26}}, "structure": {"origin_choice": 2, "cell": {"a": 4.74, "b": 8.713, "c": 4.796}, "sites": [["Ag", "2a", 0.25, 0.25, 0.0918], ["Ag", "4e", 0.25, 0.5796, 0.1076], ["Ga", "2b", 0.25, 0.75, 0.5985], ["Al", "4e", 0.25, 0.0852, 0.5925]], "relaxed_in": "r²SCAN", "starting_structure": "a calculated one from the Alexandria database"}, "ground_state": {"method": "r²SCAN", "program": "our DFT code", "energy_above_hull_meV_per_atom": 25, "magnetic_order": "none"}, "notes_on_the_results": {"notes": ["Within 1.5 eV of the Fermi level the density of states, per eV and atom and averaged over about 0.1 eV, is highest (0.33) at −1.20 eV. Within 1.5 eV of the Fermi level it is lowest (0.21) at +0.25 eV."]}, "run_times": {"this_property": ["Our DFT code, r²SCAN single point with density of states (12 atoms, 256 k-points, 1,568-point k-mesh for the density of states): 27 s on 16 vCPUs (AMD EPYC)."]}}